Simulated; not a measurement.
{"formula": "YGa3(BO3)4", "space_group": "R32", "property": "refractive index and optical absorption", "method": {"name": "r²SCAN by independent particles, moved to HSE06's gap, without excitons, local fields, phonons or spin–orbit coupling", "program": "dft", "known_error": "In our tests on 54 crystals with direct gaps over 1.2 eV, it missed the refractive index measured below the gap by 3% on average, while Abbe numbers were about a quarter too high, and absorption near the edge was often only half the measured."}, "notes": ["The onsets share the error of HSE06's gap. In our tests on 19 crystals other than halides to which it gave over 6 eV, HSE06 missed the measured gap, mostly an edge of absorption, by 0.65 eV on average, and was usually too narrow.", "Coordinates of k are in the reciprocal axes of the conventional cell.", "The remaining notes are on the crystal's structure and ground state.", "The gap in r²SCAN is typically 20 to 30% too narrow, by our tests."], "values": {"refractive_index_at_long_wavelengths": 1.77, "electronic_permittivity": 3.13, "refractive_index_at_589_nm": 1.79, "refractive_index_at_589_nm_by_polarisation": {"across c": 1.81, "along c": 1.74}, "birefringence_at_long_wavelengths": 0.062, "birefringence_at_589_nm": 0.065, "abbe_number": 67, "onset_of_direct_absorption_at_1_per_μm_eV": 7.11, "onset_above_band_gap_eV": 0.35, "onset_of_direct_absorption_at_10_per_μm_eV": 7.66, "direct_absorption_at_589_nm_per_μm": 0, "efficiency_of_an_ideal_solar_cell_0.5_μm_thick_by_direct_absorption_percent": 0.0}, "structure": {"cell": {"a": 9.45, "c": 7.433}, "sites": [["Y", "3a", 0, 0, 0], ["Ga", "9d", 0.5511, 0, 0], ["B", "3b", 0, 0, 0.5], ["B", "9e", 0.4465, 0, 0.5], ["O", "9e", 0.5919, 0, 0.5], ["O", "9e", 0.8543, 0, 0.5], ["O", "18f", 0.0272, 0.2123, 0.1832]], "relaxed_in": "r²SCAN", "starting_structure": "a calculated one from the Materials Project"}, "ground_state": {"method": "r²SCAN", "program": "dft", "energy_above_hull_meV_per_atom": 5, "magnetic_order": "none"}, "notes_on_the_results": {"notes": ["Every transition is moved up by 1.21 eV, which makes the least direct gap 7.05 eV, as in HSE06. The band gap in HSE06 is 6.77 eV, and without phonons nothing is absorbed between the two.", "The transition across r²SCAN's least direct gap, at a point near k = (0.04, 0, 0.67), is forbidden or nearly so: its Kane energy 2|p|²/m is under 0.01 eV. The first transition at that point whose mean Kane energy is 1 eV or more lies 1.40 eV higher.", "Some polarisation reaches 1 per μm at 7.10 eV, and at 7.62 eV all of them do, a spread of 0.53 eV. By axis, it is first reached at 7.10 eV across c and 7.62 eV along c.", "Up to 14 eV, the mean ε₂, smoothed, has peaks of 4.2 at 10.2 eV and 3.7 at 11.0 eV."]}, "run_times": {"this_property": ["HSE06 single point with band energies (20 atoms, 28 k-points, bands at 4 k-points): 22 s on 16 vCPUs (AMD EPYC).", "r²SCAN single point with independent-particle optics, 2 runs (20 atoms, 100 k-points): 20 s (1 k-point for the optics, 40 empty bands) and 4.0 min (56 empty bands) on 4 vCPUs (AMD EPYC).", "Together these used 23 vCPU-minutes."]}}